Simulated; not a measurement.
{"formula": "ZrSnSe3S", "space_group": "Pmn2_1", "property": "plasma frequency and Fermi velocity", "method": {"name": "r²SCAN+rVV10", "program": "The DFT code and BoltzTraP2 26.3.1", "known_error": "In our tests on 28 metals, its plasma frequencies missed the measured ones by 13% in the median and were mostly too high, most of all in the magnets Fe and FeSn, at 1.7 and 2.6 times the measured."}, "notes": ["BoltzTraP2 interpolated the bands from 810 irreducible k-points. The sums over the Fermi surface are at 300 K, without spin–orbit coupling. The plasma frequency is Drude's, unscreened. All electrons are taken to have one mean free path λ, which isn't calculated. Correlations that make electrons heavier are left out."], "caution": "Some of these results are doubtful; see the notes after them.", "structure": {"cell": {"a": 3.768, "b": 6.599, "c": 12.438}, "sites": [["Zr", "2a", 0, 0.0657, 0], ["Sn", "2a", 0, 0.4222, 0.4781], ["Se", "2a", 0, 0.0762, 0.3625], ["Se", "2a", 0, 0.3994, 0.8596], ["Se", "2a", 0, 0.7517, 0.617], ["S", "2a", 0, 0.7301, 0.1001]], "relaxed_in": "r²SCAN+rVV10", "starting_structure": "a calculated one from the Open Quantum Materials Database"}, "values": {"plasma_frequency_eV": 0.76, "rms_fermi_velocity_1e5_m_per_s": 2.34, "resistivity_times_mean_free_path_1e-16_ohm_m2": 214, "lowest_plasma_frequency_eV": 0.32, "highest_plasma_frequency_eV": 0.98, "resistivity_times_mean_free_path_along_best_axis_1e-16_ohm_m2": 128, "resistivity_times_mean_free_path_along_worst_axis_1e-16_ohm_m2": 875}, "ground_state": {"method": "r²SCAN+rVV10", "program": "dft", "energy_above_hull_meV_per_atom": 96, "magnetic_order": "none"}, "notes_on_the_results": {"notes": ["The plasma frequency is 0.98 eV along a, 0.82 along b and 0.32 along c, with a root mean square of 0.76. On their own k-mesh, these sums have 0.10 states per eV and atom at the Fermi level.", "The resistivity times λ is 128 × 10⁻¹⁶ Ω m² along a, 196 along b and 875 along c, with a harmonic mean of 214.", "In this method it has few carriers, whose number rests on a slight overlap of the bands, so these figures are only rough.", "The remaining notes are on the crystal's structure and ground state.", "The ground state's bands, in r²SCAN+rVV10, touch or overlap only slightly, and that functional can close a real gap.", "Spin–orbit coupling takes the ground state's density of states at the Fermi level from 0.11 to 0.13 per eV per atom."]}, "run_times": {"this_property": ["r²SCAN+rVV10 single point with band energies, 7 runs (12 atoms, 162 k-points): from 18 s (bands at 56 k-points) to 72 s (bands at 810 k-points) on 16 vCPUs (Intel Xeon), summing to 5.7 min.", "BoltzTraP2, band interpolation and Boltzmann transport, 4 runs (12 atoms, 7 bands): from 2 s (132 irreducible k-points) to 6 s (810 irreducible k-points) on 4 vCPUs (AMD EPYC), summing to 14 s.", "Together these used 92 vCPU-minutes."]}}